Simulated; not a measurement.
{"formula": "Pd6B", "space_group": "C2/c", "property": "optical response and colour of a metal", "method": {"name": "r²SCAN", "program": "dft", "known_error": "In our tests on 21 metals, its reflectance near 633 nm missed the measured one by 4 percentage points in the median, but by 19 to 28 in copper, TiN and AuAl₂, and in an earlier test by 38 in VN."}, "notes": ["The spectrum is that of independent particles, without local fields or spin–orbit coupling. The free electrons' damping isn't calculated, but taken as 0.1 eV. The transitions between bands are smeared by 0.1 eV, and their lifetimes, which would smooth peaks and dips, are left out.", "A reflectance is a flat surface's at normal incidence, and the colour is that of its mirror reflection in daylight. They and ε are means over polarisations. The film is free-standing and has that mean ε, and the sunlight is AM1.5G. The sphere is far smaller than the wavelength, and a value for a range is a mean over photon energy.", "The lowest plasmon is taken as the first energy at which ε₁ rises through zero with an ε₂ under 2, or under 5 if that zero is sharp. The strongest peak of energy loss can lie far higher. Over 8 eV ε₁ often grazes zero, so the plasmon can be many eV wide, and another zero could have counted. Its energy hasn't been tested against measurement."], "values": {"unscreened_plasma_energy_of_free_electrons_eV": 5.28, "least_unscreened_plasma_energy_over_polarisations_eV": 5.08, "polarisation_of_plasmon_and_onset": "none, as they are those of the mean ε", "lowest_plasmon_eV": 23.65, "interband_onset_eV": null, "reflectance_percent": {"450 nm": 56, "550 nm": 60, "633 nm": 62, "650 nm": 63}, "permittivity_at_633_nm": {"ε1": -8.0, "ε2": 18}, "interband_ε2": {"0.5 eV": 49, "0.75 eV": 46, "1 eV": 35, "1.25 eV": 28, "1.5 eV": 23, "2 eV": 18, "3 eV": 9.9, "5 eV": 4.8}, "plasmonic_quality_−ε1/ε2_at_633_nm": 0.44, "colour_CIELAB": {"L*": 82, "a*": 0, "b*": 4, "C*": 4}, "sunlight_absorbed_by_an_opaque_piece_percent": 34, "daylight_through_a_10_nm_film_percent": 26, "width_of_hyperbolic_range_eV": 0.0, "absorption_of_a_small_sphere_in_water_um2_per_um3": {"400 to 700 nm": 19, "700 to 1350 nm": 4.8}, "mean_interband_ε2_from_800_to_2500_nm": 36}, "structure": {"cell": {"a": 4.942, "b": 8.535, "c": 9.442, "beta": 99.8}, "sites": [["Pd", "8f", 0.1171, 0.0823, 0.1226], ["Pd", "8f", 0.1278, 0.4122, 0.1221], ["Pd", "8f", 0.1285, 0.2469, 0.6224], ["B", "4e", 0, 0.5818, 0.25]], "relaxed_in": "r²SCAN", "starting_structure": "a calculated one from the Materials Project"}, "ground_state": {"method": "r²SCAN", "program": "dft", "energy_above_hull_meV_per_atom": 0, "magnetic_order": "none"}, "notes_on_the_results": {"notes": ["The free electrons' plasma energy is 5.28 eV (5.4 along b, 5.3 along a and 5.1 perpendicular to the ab plane). The mean ε₁ first rises through zero at 5.29 eV, but with an ε₂ of 4.7 that is too damped to count as a plasmon. With such a loss a zero counts only if its width is under a fifth of its energy, and this one's width is 3.75 eV. The lowest zero that is sharp, or has little loss, is the plasmon at 23.65 eV.", "The mean ε₂ of the transitions between bands is already over 1 at 0.3 eV, the lowest energy that is looked at, so no onset is given. A clear window, in which it stays under 1 just above the plasmon, is looked for only where the plasmon lies under 5 eV.", "The absorption of a small sphere of it in water has no strong, clear peak between 0.5 and 5 eV, but rises to 84 μm² per μm³ by 5 eV. The sphere's plasmon needs ε₁ near −3.5 and a small ε₂.", "From 6.99 eV to 8 eV, the highest that is looked at, ε₁ is negative for one polarisation and positive for another, and that is the widest of several such stretches. But to count as hyperbolic it has to be larger in size than ε₂ in both, and no such range is 0.05 eV wide. Within that stretch it comes nearest at 7.77 eV, where ε is −0.25 + 3.1i at 4° from a and 0.25 + 3.2i nearly perpendicular to the ab plane."]}, "run_times": {"this_property": ["r²SCAN single point with independent-particle optics (14 atoms, 300 k-points, 121 empty bands): 2.2 h on 16 vCPUs (AMD EPYC)."]}}